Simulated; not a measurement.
{"formula": "Rb2NaAgCl5", "space_group": "Cmc2_1", "property": "electric field gradients and quadrupole couplings", "method": {"name": "r²SCAN+rVV10", "program": "dft", "known_error": "In our tests on 74 crystals, none a known magnet or with a U, 83 quadrupole couplings lay typically 10% from the measured ones, but small ones can be far off, and in four salts with nearly degenerate d orbitals Fe's Mössbauer splittings were mostly 1.6 to 3 times too large."}, "notes": ["The gradients are for atoms at rest. Vzz is the tensor's principal value of largest size. A coupling is the size of eQVzz/h, for the isotope's tabulated quadrupole moment Q (Stone, IAEA, INDC(NDS)-0833, 2021). A site's number counts its element's sites in the structure's order.", "The gradients are those of the magnetic state, whose order, uneven filling of the orbitals or slight distortion can give a site a gradient or an asymmetry that the structure's symmetry forbids. Where it makes a site's atoms differ, the largest is given. An NQR line leaves out the hyperfine field of that order, which would split it.", "The remaining notes are on the crystal's structure and ground state.", "Without a U, the gap in r²SCAN+rVV10 of a compound with moments on an open d shell can be several times too narrow.", "r²SCAN+rVV10 can choose the wrong magnetic order, or give one to a crystal that really has none."], "caution": "Some of these results are doubtful; see the notes after them.", "values": {"sites": {"Rb1": {"Vzz_1e21_V_per_m2": -4.76, "asymmetry": 0.37, "isotope": "87Rb", "quadrupole_coupling_size_MHz": 15.4, "highest_NQR_line_MHz": 7.86}, "Rb2": {"Vzz_1e21_V_per_m2": 1.89, "asymmetry": 0.26, "isotope": "87Rb", "quadrupole_coupling_size_MHz": 6.11, "highest_NQR_line_MHz": 3.09}, "Na": {"Vzz_1e21_V_per_m2": 0.62, "asymmetry": 0.85, "isotope": "23Na", "quadrupole_coupling_size_MHz": 1.56, "highest_NQR_line_MHz": 0.871}, "Ag": {"Vzz_1e21_V_per_m2": 14.3, "asymmetry": 0.47}, "Cl1": {"Vzz_1e21_V_per_m2": 8.71, "asymmetry": 0.86, "Vzz_axis": "along a", "isotope": "35Cl", "quadrupole_coupling_size_MHz": 17.2, "highest_NQR_line_MHz": 9.61}, "Cl2": {"Vzz_1e21_V_per_m2": -2.44, "asymmetry": 0.48, "Vzz_axis": "at 78° to its shortest bond (to Na)", "isotope": "35Cl", "quadrupole_coupling_size_MHz": 4.82, "highest_NQR_line_MHz": 2.5}, "Cl3": {"Vzz_1e21_V_per_m2": 13.9, "asymmetry": 0.14, "Vzz_axis": "towards a neighbouring Ag", "isotope": "35Cl", "quadrupole_coupling_size_MHz": 27.4, "highest_NQR_line_MHz": 13.7}, "Cl4": {"Vzz_1e21_V_per_m2": 15.9, "asymmetry": 0.09, "Vzz_axis": "towards a neighbouring Ag", "isotope": "35Cl", "quadrupole_coupling_size_MHz": 31.5, "highest_NQR_line_MHz": 15.8}, "Cl5": {"Vzz_1e21_V_per_m2": 14.3, "asymmetry": 0.07, "Vzz_axis": "towards a neighbouring Ag", "isotope": "35Cl", "quadrupole_coupling_size_MHz": 28.2, "highest_NQR_line_MHz": 14.1}}}, "structure": {"cell": {"a": 4.238, "b": 17.408, "c": 13.465}, "sites": [["Rb", "4a", 0, 0.1026, 0], ["Rb", "4a", 0, 0.1552, 0.3863], ["Na", "4a", 0, 0.2035, 0.6691], ["Ag", "4a", 0, 0.478, 0.245], ["Cl", "4a", 0, 0.0497, 0.6389], ["Cl", "4a", 0, 0.2775, 0.0445], ["Cl", "4a", 0, 0.3412, 0.3069], ["Cl", "4a", 0, 0.3834, 0.6953], ["Cl", "4a", 0, 0.4797, 0.9205]], "relaxed_in": "r²SCAN+rVV10", "starting_structure": "a calculated one from the Alexandria database"}, "ground_state": {"method": "r²SCAN+rVV10", "program": "dft", "energy_above_hull_meV_per_atom": 73, "magnetic_order": "antiferromagnetic"}, "notes_on_the_results": {"notes": ["By Löwdin's projections, Cl3's p orbital along the axis of Vzz holds 1.73 electrons, and the two across it 1.95 each on average; Cl4's p orbital along the axis of Vzz holds 1.70 electrons, and the two across it 1.96 each on average; Cl5's p orbital along the axis of Vzz holds 1.73 electrons, and the two across it 1.95 each on average. These counts move charge from anions to cations, so they compare only between sites with like neighbours, and to about 0.03 electron. In our tests such counts followed large changes of a gradient, but not always those of about 10%.", "Where the asymmetry is near 1, Vzz's sign and axis say little."]}, "run_times": {"this_property": ["r²SCAN+rVV10 single point with electric field gradients (36 atoms, 48 k-points, spin-polarised): 3.2 min on 16 vCPUs (Intel Xeon).", "r²SCAN+rVV10 single point (36 atoms, 48 k-points, spin-polarised): 2.3 min on 16 vCPUs (Intel Xeon).", "Together these used 89 vCPU-minutes."]}}